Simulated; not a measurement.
{"formula": "WRh9Ga2", "space_group": "P4/mmm", "property": "plasma frequency and Fermi velocity", "method": {"name": "r²SCAN", "program": "The DFT code and BoltzTraP2 26.3.1", "known_error": "In our tests on 28 metals, its plasma frequencies missed the measured ones by 13% in the median and were mostly too high, most of all in the magnets Fe and FeSn, at 1.7 and 2.6 times the measured."}, "notes": ["BoltzTraP2 interpolated the bands from 767 irreducible k-points. The sums over the Fermi surface are at 300 K, without spin–orbit coupling. The plasma frequency is Drude's, unscreened. All electrons are taken to have one mean free path λ, which isn't calculated. Correlations that make electrons heavier are left out."], "structure": {"cell": {"a": 3.821, "c": 11.434}, "sites": [["W", "1a", 0, 0, 0], ["Rh", "1c", 0.5, 0.5, 0], ["Rh", "2e", 0, 0.5, 0.5], ["Rh", "2h", 0.5, 0.5, 0.3312], ["Rh", "4i", 0, 0.5, 0.1635], ["Ga", "2g", 0, 0, 0.3386]], "relaxed_in": "r²SCAN", "starting_structure": "a calculated one, made by putting other elements into a structure from the Materials Project or the Crystallography Open Database and relaxing it with the learned potential PET-OMat"}, "values": {"plasma_frequency_eV": 4.32, "rms_fermi_velocity_1e5_m_per_s": 3.26, "resistivity_times_mean_free_path_1e-16_ohm_m2": 9.46, "lowest_plasma_frequency_eV": 3.24, "highest_plasma_frequency_eV": 4.77, "resistivity_times_mean_free_path_along_best_axis_1e-16_ohm_m2": 7.85, "resistivity_times_mean_free_path_along_worst_axis_1e-16_ohm_m2": 16.0}, "ground_state": {"method": "r²SCAN", "program": "dft", "energy_above_hull_meV_per_atom": 39, "magnetic_order": "none"}, "notes_on_the_results": {"notes": ["The plasma frequency is 4.77 eV in the ab plane and 3.24 along c, with a root mean square of 4.32. On their own k-mesh, these sums have 0.94 states per eV and atom at the Fermi level.", "The resistivity times λ is 7.85 × 10⁻¹⁶ Ω m² in the ab plane and 16.0 along c, with a harmonic mean of 9.46."]}, "run_times": {"this_property": ["r²SCAN single point with band energies (12 atoms, 256 k-points, bands at 56 k-points): 19 s on 4 vCPUs (AMD EPYC).", "r²SCAN single point with band energies, 6 runs (12 atoms, 256 k-points): from 10 s (bands at 126 k-points) to 23 s (bands at 767 k-points) on 16 vCPUs (AMD EPYC), summing to 1.8 min.", "BoltzTraP2, band interpolation and Boltzmann transport, 4 runs (12 atoms, 13 bands): from 5 s (56 irreducible k-points) to 14 s (767 irreducible k-points) on 4 vCPUs (AMD EPYC), summing to 31 s.", "Together these used 32 vCPU-minutes."]}}